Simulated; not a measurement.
{"formula": "ZrMnSi2", "space_group": "Immm", "property": "orbital make-up of the electronic states", "method": {"name": "r²SCAN, with Löwdin's projections of the states", "program": "our DFT code", "known_error": "In our tests on 61 crystals, our DFT code and VASP agreed within 0.05 eV on a centre and 1 point on a share nine times in ten, but another choice of orbitals often changes a share by 10 to 60% of itself, and typically moves a centre by 0.1 eV, or by 0.3 for an early metal's d and 0.7 for a metal's p."}, "notes": ["Our DFT code projects the states on free atoms' orbitals, made orthogonal by Löwdin's method, and our own script averages over energy, so counts and shares are approximate.", "A shell's centre is the mean energy of the middle 80% of its filled states, over all its element's atoms, and its marks are the means around their 10% and 90% points. Its count includes its share of the bonds, so a formally empty shell has one too.", "Energies are from the Fermi level, and states are counted down to −12 eV, or −17 for Zr 4d and Si 3p. A shell may have gaps between its marks, so its centre is a mean and needn't be a level. Weight in a distant band can pull a mark far out, and the centre too.", "Densities of states are of both spins, and are converged to about 5%, except beside narrow peaks and in dips. Those at the Fermi level are averaged over about 0.1 eV, so beside a steep edge they take in its tail.", "The rest of the states lies in shells that aren't named, such as most elements' outer s, or in no orbital, as between the atoms. Most metals' empty p shells aren't projected on, so their neighbours' counts and shares take in part of that weight.", "The remaining notes are on the crystal's structure and ground state.", "r²SCAN can give a metal moments that are too large, or that the real one lacks, and can choose the wrong order."], "values": {"filled_shells": {"Zr 4d": {"electrons_per_atom": 3.3, "centre_eV": -2.62, "lower_mark_eV": -6.8, "upper_mark_eV": -0.6}, "Mn 3d": {"electrons_per_atom": 5.9, "centre_eV": -2.31, "lower_mark_eV": -4.5, "upper_mark_eV": -0.6}, "Si 3p": {"electrons_per_atom": 2.9, "centre_eV": -3.73, "lower_mark_eV": -7.8, "upper_mark_eV": -1.3}}, "states_at_the_fermi_level_per_eV_per_atom": 0.36, "mean_states_per_eV_per_atom_in_ranges_from_the_fermi_level": {"−1.5 to 0 eV": 0.62, "−0.3 to 0 eV": 0.43, "0 to 0.3 eV": 0.41, "0 to 1.5 eV": 0.53}, "shares_at_the_fermi_level_percent": {"Mn 3d": 47, "Zr 4d": 29, "Si 3p": 15, "the rest": 8}, "states_at_the_fermi_level_per_eV_per_atom_of_its_element": {"Zr 4d": 0.41, "Mn 3d": 0.68, "Si 3p": 0.11}}, "structure": {"cell": {"a": 5.163, "b": 7.913, "c": 17.412}, "sites": [["Zr", "4i", 0, 0, 0.1408], ["Zr", "8l", 0, 0.2571, 0.4055], ["Mn", "4g", 0, 0.2518, 0], ["Mn", "8k", 0.25, 0.25, 0.25], ["Si", "4e", 0.2593, 0, 0], ["Si", "4f", 0.2601, 0.5, 0], ["Si", "4i", 0, 0, 0.2977], ["Si", "4j", 0.5, 0, 0.2117], ["Si", "8l", 0, 0.3518, 0.1384]], "relaxed_in": "r²SCAN", "starting_structure": "a measured one from the Crystallography Open Database"}, "ground_state": {"method": "r²SCAN", "program": "our DFT code", "energy_above_hull_meV_per_atom": 8, "magnetic_order": "antiferromagnetic"}, "notes_on_the_results": {"notes": ["Within 1.5 eV of the Fermi level the density of states, per eV and atom and averaged over about 0.1 eV, is highest (0.89) at −1.35 eV. Within 1.5 eV of the Fermi level it is lowest (0.33) at +0.10 eV."]}, "run_times": {"this_property": ["Our DFT code, r²SCAN single point with density of states (48 atoms, 105 k-points, 468-point k-mesh for the density of states, spin-polarised): 4.3 min on 16 vCPUs (AMD EPYC)."]}}